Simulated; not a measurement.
{"series": "The ions of HfCp(OH)ₙ, in the gas", "what_changes": "the number of OH ligands, n", "about": "These values are gathered from the members' own records, and the series may have further members that aren't given here. A pair of members is compared in the methods that have both. The methods disagree on it if two put it in opposite orders, each by more than any stated margin, and it's otherwise too close to tell if one is within that margin. Signs are counted likewise. A percentage is null where the mean size is within the margin. Agreement between methods doesn't show that they're right.", "quantities": [{"quantity": "the vertical ionisation energy, in eV", "methods_and_checks": ["Single points in PySCF, in a triple-zeta basis with diffuse functions (quadruple zeta for CCSD(T)), on ωB97X-D3(BJ) structures, with a shared spin–orbit shift and, unless the value is vertical, zero-point energy. A member may never have been made. The check that follows covers only the members that are marked as within it. On 24 measured vertical ionisation energies of transition metals' compounds (d⁰ and d¹⁰ halides and oxides, metallocenes and two carbonyls), ωB97M-V is off by a mean of 0.22 eV (2.3%), which passes the limit of 5% that was set beforehand, as do its trends."], "members": [{"member": "HfCp", "note": "In ωB97M-V, HfCp⁺ at the neutral's structure is a mixture of spins (⟨S²⟩ is 0.57, against 0.00 for a pure singlet), and no energy is corrected for that. In the reference determinant of CCSD(T), HfCp is a mixture of spins (⟨S²⟩ is 0.97, against 0.75 for a pure doublet), which makes CCSD(T) and B2GP-PLYP-D3(BJ) less sure.", "ωB97M-V": 6.02, "PBE0-D3(BJ)": 5.97, "r²SCAN-D4": 5.97, "B2GP-PLYP-D3(BJ)": 5.98, "CCSD(T)": 6.2}, {"member": "HfCp(OH)", "note": "In ωB97M-V, HfCp(OH) is a mixture of spins (⟨S²⟩ is 0.31, against 0.00 for a pure singlet), and no energy is corrected for that.", "ωB97M-V": 6.39, "PBE0-D3(BJ)": 6.3, "r²SCAN-D4": 6.42, "B2GP-PLYP-D3(BJ)": 6.22, "CCSD(T)": 6.33}, {"member": "HfCp(OH)2", "ωB97M-V": 5.9, "PBE0-D3(BJ)": 5.96, "r²SCAN-D4": 6.05, "B2GP-PLYP-D3(BJ)": 5.9, "CCSD(T)": 5.94}, {"member": "HfCp(OH)3", "ωB97M-V": 9.06, "PBE0-D3(BJ)": 8.91, "r²SCAN-D4": 8.7, "B2GP-PLYP-D3(BJ)": 9.08}], "agreement": {"margin": 0.05, "all methods": {"on_each_member's_sign": {"agree": 4, "disagree": 0}, "on_each_pair's_order": {"agree": 5, "disagree": 1}}, "PBE0-D3(BJ) against ωB97M-V": {"on_each_member's_sign": {"agree": 4, "disagree": 0}, "on_each_pair's_order": {"agree": 5, "disagree": 0, "too_close_to_tell": 1}, "mean_difference": -0.0575, "mean_absolute_difference_as_percent_of_the_mean_size": 1.3, "mean_absolute_difference_in_changes_between_members_as_percent_of_their_mean_size": 6.8}, "r²SCAN-D4 against ωB97M-V": {"on_each_member's_sign": {"agree": 4, "disagree": 0}, "on_each_pair's_order": {"agree": 5, "disagree": 1}, "mean_difference": -0.0575, "mean_absolute_difference_as_percent_of_the_mean_size": 2.2, "mean_absolute_difference_in_changes_between_members_as_percent_of_their_mean_size": 16.3}, "B2GP-PLYP-D3(BJ) against ωB97M-V": {"on_each_member's_sign": {"agree": 4, "disagree": 0}, "on_each_pair's_order": {"agree": 6, "disagree": 0}, "mean_difference": -0.0475, "mean_absolute_difference_as_percent_of_the_mean_size": 0.8, "mean_absolute_difference_in_changes_between_members_as_percent_of_their_mean_size": 6.2}, "CCSD(T) against ωB97M-V": {"on_each_member's_sign": {"agree": 3, "disagree": 0}, "on_each_pair's_order": {"agree": 3, "disagree": 0}, "mean_difference": 0.0533, "mean_absolute_difference_as_percent_of_the_mean_size": 1.5, "mean_absolute_difference_in_changes_between_members_as_percent_of_their_mean_size": 49.0}}}, {"quantity": "the adiabatic ionisation energy, in eV", "methods_and_checks": ["Single points in PySCF, in a triple-zeta basis with diffuse functions (quadruple zeta for CCSD(T)), on ωB97X-D3(BJ) structures, with a shared spin–orbit shift and, unless the value is vertical, zero-point energy. A member may never have been made. Each ion has the lowest form that any start reached. Other isomers weren't searched for, and may lie lower. The check that follows covers only the members that are marked as within it. On 23 measured adiabatic ionisation energies of transition metals' compounds (small oxides, carbonyls, Cp compounds and three monofluorides), ωB97M-V is off by a mean of 0.22 eV (2.9%), which passes the limit of 5% that was set beforehand, as do its trends."], "members": [{"member": "HfCp", "note": "The methods disagree on the spin of HfCp⁺: the triplet is lower in PBE0-D3(BJ) and r²SCAN-D4, by up to 0.08 eV. The relaxed HfCp⁺ is taken as the singlet in every method. In the reference determinant of CCSD(T), HfCp is a mixture of spins (⟨S²⟩ is 0.97, against 0.75 for a pure doublet), which makes CCSD(T) and B2GP-PLYP-D3(BJ) less sure. Its own record has more doubts.", "ωB97M-V": 5.97, "PBE0-D3(BJ)": 5.9, "r²SCAN-D4": 5.9, "B2GP-PLYP-D3(BJ)": 5.93, "CCSD(T)": 6.16}, {"member": "HfCp(OH)", "note": "In ωB97M-V, HfCp(OH) is a mixture of spins (⟨S²⟩ is 0.31, against 0.00 for a pure singlet), and no energy is corrected for that.", "ωB97M-V": 6.1, "PBE0-D3(BJ)": 5.94, "r²SCAN-D4": 5.94, "B2GP-PLYP-D3(BJ)": 5.99, "CCSD(T)": 6.11}, {"member": "HfCp(OH)2", "ωB97M-V": 5.81, "PBE0-D3(BJ)": 5.86, "r²SCAN-D4": 5.95, "B2GP-PLYP-D3(BJ)": 5.84, "CCSD(T)": 5.89}, {"member": "HfCp(OH)3", "ωB97M-V": 8.26, "PBE0-D3(BJ)": 8.19, "r²SCAN-D4": 8.07, "B2GP-PLYP-D3(BJ)": 8.29}], "agreement": {"margin": 0.05, "all methods": {"on_each_member's_sign": {"agree": 4, "disagree": 0}, "on_each_pair's_order": {"agree": 3, "disagree": 0, "too_close_to_tell": 3}}, "PBE0-D3(BJ) against ωB97M-V": {"on_each_member's_sign": {"agree": 4, "disagree": 0}, "on_each_pair's_order": {"agree": 4, "disagree": 0, "too_close_to_tell": 2}, "mean_difference": -0.0625, "mean_absolute_difference_as_percent_of_the_mean_size": 1.3, "mean_absolute_difference_in_changes_between_members_as_percent_of_their_mean_size": 8.4}, "r²SCAN-D4 against ωB97M-V": {"on_each_member's_sign": {"agree": 4, "disagree": 0}, "on_each_pair's_order": {"agree": 3, "disagree": 0, "too_close_to_tell": 3}, "mean_difference": -0.07, "mean_absolute_difference_as_percent_of_the_mean_size": 2.1, "mean_absolute_difference_in_changes_between_members_as_percent_of_their_mean_size": 14.4}, "B2GP-PLYP-D3(BJ) against ωB97M-V": {"on_each_member's_sign": {"agree": 4, "disagree": 0}, "on_each_pair's_order": {"agree": 6, "disagree": 0}, "mean_difference": -0.0225, "mean_absolute_difference_as_percent_of_the_mean_size": 0.8, "mean_absolute_difference_in_changes_between_members_as_percent_of_their_mean_size": 6.6}, "CCSD(T) against ωB97M-V": {"on_each_member's_sign": {"agree": 3, "disagree": 0}, "on_each_pair's_order": {"agree": 2, "disagree": 0, "too_close_to_tell": 1}, "mean_difference": 0.0933, "mean_absolute_difference_as_percent_of_the_mean_size": 1.6, "mean_absolute_difference_in_changes_between_members_as_percent_of_their_mean_size": 62.1}}}, {"quantity": "the adiabatic electron affinity, in eV", "methods_and_checks": ["Single points in PySCF, in a triple-zeta basis with diffuse functions (quadruple zeta for CCSD(T)), on ωB97X-D3(BJ) structures, with a shared spin–orbit shift and, unless the value is vertical, zero-point energy. A member may never have been made. Each ion has the lowest form that any start reached. Other isomers weren't searched for, and may lie lower. The check that follows covers only the members that are marked as within it. On 36 measured adiabatic electron affinities of transition metals' compounds (mostly oxides and carbonyls, with only two halides), ωB97M-V is off by a mean of 0.20 eV (9.8%), which passes the limit of 12% that was set beforehand, as do its trends."], "members": [{"member": "HfCp", "note": "HfCp⁻ holds its electron so weakly that more diffuse functions might bind it markedly more. In the reference determinant of CCSD(T), HfCp is a mixture of spins (⟨S²⟩ is 0.97, against 0.75 for a pure doublet), which makes CCSD(T) and B2GP-PLYP-D3(BJ) less sure. Its own record has more doubts.", "ωB97M-V": 0.23, "PBE0-D3(BJ)": 0.49, "r²SCAN-D4": 0.54, "B2GP-PLYP-D3(BJ)": 0.29, "CCSD(T)": 0.39}, {"member": "HfCp(OH)", "note": "In ωB97M-V, HfCp(OH) is a mixture of spins (⟨S²⟩ is 0.31, against 0.00 for a pure singlet), and no energy is corrected for that. In the reference determinant of B2GP-PLYP-D3(BJ), HfCp(OH)⁻ is a mixture of spins (⟨S²⟩ is 1.05, against 0.75 for a pure doublet), which makes B2GP-PLYP-D3(BJ) less sure.", "ωB97M-V": 0.19, "PBE0-D3(BJ)": 0.27, "r²SCAN-D4": 0.31, "B2GP-PLYP-D3(BJ)": 0.24, "CCSD(T)": 0.38}, {"member": "HfCp(OH)2", "ωB97M-V": 0.06, "PBE0-D3(BJ)": 0.08, "r²SCAN-D4": 0.06, "B2GP-PLYP-D3(BJ)": 0.17, "CCSD(T)": 0.25}, {"member": "HfCp(OH)3", "note": "In ωB97M-V the anion lies above the neutral and a free electron, so it's at best metastable.", "ωB97M-V": -0.81, "PBE0-D3(BJ)": -0.75, "r²SCAN-D4": -0.66, "B2GP-PLYP-D3(BJ)": -0.8}], "agreement": {"margin": 0.05, "all methods": {"on_each_member's_sign": {"agree": 4, "disagree": 0}, "on_each_pair's_order": {"agree": 5, "disagree": 0, "too_close_to_tell": 1}}, "PBE0-D3(BJ) against ωB97M-V": {"on_each_member's_sign": {"agree": 4, "disagree": 0}, "on_each_pair's_order": {"agree": 5, "disagree": 0, "too_close_to_tell": 1}, "mean_difference": 0.105, "mean_absolute_difference_as_percent_of_the_mean_size": 32.6, "mean_absolute_difference_in_changes_between_members_as_percent_of_their_mean_size": 22.8}, "r²SCAN-D4 against ωB97M-V": {"on_each_member's_sign": {"agree": 4, "disagree": 0}, "on_each_pair's_order": {"agree": 5, "disagree": 0, "too_close_to_tell": 1}, "mean_difference": 0.145, "mean_absolute_difference_as_percent_of_the_mean_size": 45.0, "mean_absolute_difference_in_changes_between_members_as_percent_of_their_mean_size": 29.5}, "B2GP-PLYP-D3(BJ) against ωB97M-V": {"on_each_member's_sign": {"agree": 4, "disagree": 0}, "on_each_pair's_order": {"agree": 5, "disagree": 0, "too_close_to_tell": 1}, "mean_difference": 0.0575, "mean_absolute_difference_as_percent_of_the_mean_size": 17.8, "mean_absolute_difference_in_changes_between_members_as_percent_of_their_mean_size": 9.5}, "CCSD(T) against ωB97M-V": {"on_each_member's_sign": {"agree": 3, "disagree": 0}, "on_each_pair's_order": {"agree": 2, "disagree": 0, "too_close_to_tell": 1}, "mean_difference": 0.18, "mean_absolute_difference_as_percent_of_the_mean_size": 112.5, "mean_absolute_difference_in_changes_between_members_as_percent_of_their_mean_size": 17.6}}}, {"quantity": "the peak of the total cross section for ionisation by electrons, in Å²", "methods_and_checks": ["The binary-encounter-Bethe (BEB) model, on PySCF's Hartree–Fock orbitals with its threshold moved to DFT's ionisation energy, or on G₀W₀'s levels from ωB97X-D3(BJ). Both have core potentials beyond Ne. On 1 measured peak cross section of a transition metal's compound, BEB on Hartree–Fock's levels is off by 0.30 Å² (2.0%), but that is too few to judge."], "members": [{"member": "HfCp", "note": "In the reference determinant of CCSD(T), HfCp is a mixture of spins (⟨S²⟩ is 0.97, against 0.75 for a pure doublet), which makes CCSD(T) and B2GP-PLYP-D3(BJ) less sure.", "BEB on Hartree–Fock's levels": 17.2, "BEB on G₀W₀'s levels": 18.9}, {"member": "HfCp(OH)", "note": "In ωB97M-V, HfCp(OH) is a mixture of spins (⟨S²⟩ is 0.31, against 0.00 for a pure singlet), and no energy is corrected for that.", "BEB on Hartree–Fock's levels": 18.0, "BEB on G₀W₀'s levels": 20.3}, {"member": "HfCp(OH)2", "BEB on Hartree–Fock's levels": 18.8, "BEB on G₀W₀'s levels": 21.7}, {"member": "HfCp(OH)3", "BEB on Hartree–Fock's levels": 19.4, "BEB on G₀W₀'s levels": 22.6}], "agreement": {"BEB on G₀W₀'s levels against BEB on Hartree–Fock's levels": {"on_each_member's_sign": {"agree": 4, "disagree": 0}, "on_each_pair's_order": {"agree": 6, "disagree": 0}, "mean_difference": 2.53, "mean_absolute_difference_as_percent_of_the_mean_size": 13.8, "mean_absolute_difference_in_changes_between_members_as_percent_of_their_mean_size": 68.9}}}, {"quantity": "the mean static electronic polarisability, in Å³", "methods_and_checks": ["ωB97M-V without its VV10 term, in PySCF, with all electrons in x2c-TZVPPall and diffuse functions. The polarisability is the electronic part alone, from the dipole in small static fields. The check that follows covers only the members that are marked as within it. On 16 measured polarisabilities (of hydrides, halides, three metallocenes and OsO4), ωB97M-V is off by a mean of 0.31 Å³ (3.6%), which passes the limit of 6% that was set beforehand, as do its trends."], "members": [{"member": "HfCp", "note": "In the reference determinant of CCSD(T), HfCp is a mixture of spins (⟨S²⟩ is 0.97, against 0.75 for a pure doublet), which makes CCSD(T) and B2GP-PLYP-D3(BJ) less sure.", "ωB97M-V": 20.7}, {"member": "HfCp(OH)", "note": "In ωB97M-V, HfCp(OH) is a mixture of spins (⟨S²⟩ is 0.31, against 0.00 for a pure singlet), and no energy is corrected for that.", "ωB97M-V": 17.3}, {"member": "HfCp(OH)2", "ωB97M-V": 15.6}, {"member": "HfCp(OH)3", "ωB97M-V": 15.0}]}]}